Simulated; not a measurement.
{"formula": "AgCrF4", "space_group": "P2_1/c", "property": "orbital make-up of the electronic states", "method": {"name": "r²SCAN+U (U = 1 eV on Cr), with Löwdin's projections of the states", "program": "our DFT code", "known_error": "In our tests on eleven compounds of Cr to Ni, VASP's U, which acts on other orbitals than our DFT code's, gave the d states 1 to 9 points more of the valence edge, in one made the lowest empty state another band's, and moved the d states' centre up by up to 0.4 eV and the anion's p down by up to 0.6 in the five where those were compared, while another choice of orbitals often changes a share by 10 to 60% of itself."}, "notes": ["Our DFT code projects the states on free atoms' orbitals, made orthogonal by Löwdin's method, and our own script averages over energy, so counts and shares are approximate.", "A shell's centre is the mean energy of the middle 80% of its filled states, over all its element's atoms, and its marks are the means around their 10% and 90% points. Its count includes its share of the bonds, so a formally empty shell has one too.", "What a shell has below the lowest energy that is counted, as in the 2s bands of N, O and F, is left out, so its count can be short.", "Energies are from the valence-band top, and states are counted down to −12 eV. A shell may have gaps between its marks, so its centre is a mean and needn't be a level. Weight in a distant band can pull a mark far out, and the centre too.", "The U lowers the filled states of the shell that it acts on and raises the empty ones, so these figures depend on its size.", "The shares of the highest filled and the lowest empty state are means over any states that are degenerate with them. Those within 0.3 eV can differ, since a flatter band nearby can outweigh that state.", "The rest of the states lies in shells that aren't named, such as most elements' outer s, or in no orbital, as between the atoms. Most metals' empty p shells aren't projected on, so their neighbours' counts and shares take in part of that weight.", "The remaining notes are on the crystal's structure and ground state.", "In our tests on five chlorides and bromides, the gap in r²SCAN with a U was up to 1.5 eV too narrow. We have tested no fluoride, whose gap may be several eV too narrow.", "r²SCAN+U can choose the wrong magnetic order, or give one to a crystal that really has none."], "caution": "The crystal's structure or ground state is in some doubt; see the notes after the results.", "values": {"filled_shells": {"Ag 4d": {"electrons_per_atom": 9.9, "centre_eV": -1.29, "lower_mark_eV": -2.6, "upper_mark_eV": -0.5}, "Cr 3d": {"electrons_per_atom": 3.8, "centre_eV": -3.24, "lower_mark_eV": -6.6, "upper_mark_eV": -1.1}, "F 2p": {"electrons_per_atom": 5.6, "centre_eV": -4.89, "lower_mark_eV": -6.6, "upper_mark_eV": -3.0}}, "shares_within_0.3_eV_of_the_valence_band_top_percent": {"Ag 4d": 67, "F 2p": 24, "Cr 3d": 7, "the rest": 2}, "shares_within_0.3_eV_of_the_conduction_band_bottom_percent": {"Cr 3d": 80, "F 2p": 10, "the rest": 10}, "shares_of_the_highest_filled_state_percent": {"Ag 4d": 58, "F 2p": 29, "Cr 3d": 11, "the rest": 2}, "shares_of_the_lowest_empty_state_percent": {"Cr 3d": 81, "F 2p": 8, "the rest": 10}, "other_spins_edge_below_the_valence_band_top_eV": 0.24, "other_spins_edge_above_the_conduction_band_bottom_eV": 0.65, "top_and_bottom_have_opposite_spins": false}, "structure": {"cell": {"a": 5.975, "b": 4.957, "c": 5.253, "beta": 97.3}, "sites": [["Ag", "2a", 0, 0, 0], ["Cr", "2d", 0.5, 0, 0.5], ["F", "4e", 0.2014, 0.1201, 0.4154], ["F", "4e", 0.4104, 0.8167, 0.7958]], "relaxed_in": "r²SCAN+U (U = 1 eV on Cr)", "starting_structure": "a calculated one, made by putting other elements into a structure from the Materials Project or the Crystallography Open Database and relaxing it with the learned potential PET-OMat"}, "ground_state": {"method": "r²SCAN+U", "program": "our DFT code", "energy_above_hull_meV_per_atom": 13, "magnetic_order": "ferromagnetic", "kind_of_order_is_decided_in_this_method": false}, "notes_on_the_results": {"notes": ["The remaining notes are on the crystal's structure and ground state.", "The crystal's relaxation moved far from the starting structure.", "The magnetic order is undecided, since the lowest states are too close to rank with confidence.", "The gap depends on the order: in r²SCAN+U and on the same k-points, another state, with opposed spins and no net moment, has a gap that is 0.44 eV wider."]}, "run_times": {"this_property": ["Our DFT code, r²SCAN+U single point with density of states (12 atoms, 5×5×5 k-mesh, 1,210-point k-mesh for the density of states, spin-polarised): 39 s on 16 vCPUs (AMD EPYC)."]}}